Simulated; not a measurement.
{"formula": "FeSn2", "space_group": "C2/m", "property": "Bader charges", "method": {"name": "r²SCAN, with Bader's analysis of the density", "program": "our DFT code", "known_error": "In our tests on over 100 crystals, our DFT code's and VASP's mean charges of an element differed by 0.01 e in the median, and by about 0.3 e at most, in perchlorates, where our DFT code's match a calculation with all the electrons."}, "notes": ["A Bader charge is not an oxidation state: in a salt it's usually smaller, and in an alloy it also counts how the atoms share the space.", "Our own script averages the atoms' charges, and gives any maximum of the density on a bond between two like atoms of a non-metal or metalloid to those atoms.", "Electrons between the atoms, as in an electride, count as an atom's unless the density has a maximum there.", "The values leave out spin–orbit coupling.", "The remaining notes are on the crystal's structure and ground state.", "r²SCAN puts the magnetic metals Cr, Fe and Co too low in energy beside many of their compounds, so one that has been made can seem unstable, most of all where that element is among its competing phases. r²SCAN puts grey tin, the reference for Sn, about 0.1 eV per atom too far below white tin, the metal (against the real difference in Mehl et al., arXiv:2010.07168). So a metal's formation energy can be about 0.1 eV too high for each Sn atom, as our fit to measured intermetallics also finds, with a wide scatter. That changes its energy above the hull only where elemental Sn is a competing phase.", "r²SCAN can give a metal moments that are too large, or that the real one lacks, and can choose the wrong order."], "caution": "The crystal's structure or ground state is in some doubt; see the notes after the results.", "structure": {"cell": {"a": 12.74, "b": 4.055, "c": 5.127, "beta": 104.76}, "sites": [["Fe", "4i", 0.2184, 0, 0.3733], ["Sn", "4i", 0.1643, 0, 0.8366], ["Sn", "4i", 0.4308, 0, 0.7009]], "relaxed_in": "r²SCAN", "starting_structure": "a calculated one from the Alexandria database"}, "values": {"mean_charges_e": {"Fe": -0.08, "Sn": 0.04}, "mean_basin_volumes_Å3": {"Fe": 13.9, "Sn": 25.1}}, "ground_state": {"method": "r²SCAN", "program": "our DFT code", "energy_above_hull_meV_per_atom": 196, "magnetic_order": "ferromagnetic", "kind_of_order_is_decided_in_this_method": false}, "notes_on_the_results": {"notes": ["The remaining notes are on the crystal's structure and ground state.", "Another structure of this formula, a measured one (COD 8102963) in space group I4/mcm, lies 71 meV per atom below the crystal.", "The magnetic order is undecided, since the lowest states are too close to rank with confidence."]}, "run_times": {"this_property": ["Our DFT code, r²SCAN single point with Bader charges (6 atoms, 768 k-points, spin-polarised): 50 s on 16 vCPUs (AMD EPYC)."]}}